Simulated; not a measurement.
{"material": "amorphous Nb₀.₈Si₀.₂O₂.₄ on 4H-SiC", "family": "amorphous insulators on GaN and silicon carbide", "design": {"channel": "4H-SiC", "host": "Nb", "guest": "Si", "share": 0.2, "nitrogen": 0}, "what": "band alignment of amorphous Nb₀.₈Si₀.₂O₂.₄ on 4H-SiC(0001)", "method": "The line-up is the mean of 10 stacks in r²SCAN, and the insulator's edges are the median of 6 vibrating cells in dielectric-dependent PBE0. All were quenched with the learned potential PET-MAD. The channel's edges are HSE06's, with spin–orbit coupling. The code is our DFT code, but for the channel's lattice and spin–orbit shift and the permittivity, which are VASP's. The interfaces are abrupt, with no interlayer. A stack has a gap if r²SCAN gives it over 0.3 eV at its one k-point. The others are averaged in, and the barriers are unsound if they are the majority. The optical permittivity is from r²SCAN in VASP.", "check_against_measurements": {"summary": "Barriers for holes were compared with 18 photoemission values from three groups, mostly of simple oxides on GaN. A change of insulator within one group's values was 0.63 eV off, against 1.03 eV for predicting no change, but among the metal oxides alone it was hardly better than predicting no change. Barriers for electrons failed the same check (1.6 eV off, no better than no change), and oxynitrides, the interface's own dipole and the other properties are unchecked.", "properties": {"barrier for holes": {"bar": "missed, with an error in a change of 0.63 eV, where 0.5 was allowed and predicting no change gives 1.03", "least_change_taken_as_resolved": "0.65 eV"}}, "failed": {"barrier for electrons": "an error in a change of 1.63 eV, against a bar of 0.50 and 1.60 for predicting no change"}}, "known_limit": "Against 12 measured cases on GaN and SiC, ten of this method's conduction edges were within about 0.8 eV, as often high as low. MgO's was about 3 eV too low, and that of an oxide of Al and Ti 1.5 eV too high. So a change in the barrier for electrons between insulators was no better than predicting none.", "caveats": ["By our own rule, a cell is partly crystallised if its cations' strongest Bragg peak is over half a perfect crystal's. Glassy ones have 0.15 to 0.4 of it, and some lie between.", "The hybrid's gaps of these glasses can miss those of real films by about 2 eV either way. Silica's is 9.9 eV against a measured 8.9 (Afanas'ev and Stesmans, 2000), and MgO's barriers on GaN are 2.3 eV for holes and 0.1 for electrons, against a measured 1.2 and 2.8 (Supardan and colleagues, 2019)."], "percent_of_stacks_with_a_gap": 100.0, "channel_gap_ev": 3.137, "values": {"electron_barrier_ev": -0.066, "hole_barrier_ev": 2.624, "insulator_gap_ev": 5.695}, "standard_errors_of_sampling": {"electron_barrier_ev": 0.134, "hole_barrier_ev": 0.139, "insulator_gap_ev": 0.061}, "partly_crystallised_but_counted_with_the_rest": {"stacks": "0 of 10", "cells_of_the_glass": "0 of 6"}, "definitions": "The barrier for holes is the channel's valence edge less the insulator's, and that for electrons is the insulator's conduction edge less the channel's. By our own rule, the glass's valence edge passes over one filled level for every 20 anions, which in oxides usually puts it 0.2 to 0.7 eV under the highest, and with nitrogen can put it further. Its conduction edge passes over up to as many empty levels that are spread over fewer than ten atoms.", "run_times": ["r²SCAN and HSE06 on the channel's crystal in our DFT code (8 atoms): 8 s on 16 vCPUs (Intel Xeon).", "melt, quench and vibrations of the glass with PET-MAD, 6 runs (102 atoms): 1,927 to 2,257 s each on 4 vCPUs (AMD EPYC).", "r²SCAN relaxation of the glass in our DFT code, 6 runs (102 atoms): 293 to 1,144 s each on 16 vCPUs (AMD EPYC, Intel Xeon).", "levels of the glass in our DFT code, once with HSE06 and twice with dielectric-dependent PBE0, 6 runs (102 atoms): 356 to 1,213 s each on 16 vCPUs (AMD EPYC, Intel Xeon).", "melt and quench of the insulator on the channel with PET-MAD, 10 runs (282 atoms): 1,408 to 6,523 s each on 16 vCPUs (AMD EPYC).", "r²SCAN relaxation of the stack in our DFT code, 10 runs (378 atoms): 264 to 439 s each on 16 vCPUs (AMD EPYC, Intel Xeon)."]}